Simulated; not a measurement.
{"step": "Mo(CH2CHCH2)Cp(CO)2* → Mo(CH2CHCH2)Cp(CO)* + CO*", "covered_by": "(Cp)*, 2 in the cell, or 1.1 a nm²", "abbreviations": {"Cp": "cyclopentadienyl, C5H5"}, "face": "Mo(110)", "about": "Part of a network of reactions for the thermal atomic layer deposition of Mo on itself. The slab was cut from the crystal at rev-vdW-DF2's lattice (a = 3.149 Å), and is 6.7 Å thick, with its lowest 50% of atoms held. In rev-vdW-DF2's tests of this slab with Cl, CO and an adatom, a finer k-mesh than the energies' moved an energy of adsorption by up to 0.03 eV (1.5%), a wider cell (where the site was the same) by 0.02 eV (0.8%), and more held layers by 0.02 eV (0.9%), where the percentages are of those energies' mean size. ", "method": "Plane-wave PAW DFT in our DFT code. rev-vdW-DF2 made the structures and vibrations, from starts that learned potentials proposed, and r²SCAN+rVV10, optB88-vdW and RPBE are single points on those structures. optB88-vdW is close kin to rev-vdW-DF2, so their agreement shows little. RPBE has no dispersion, so it binds large fragments too weakly, to the slab and to each other. A star marks what is adsorbed. Energies are electronic, with no zero-point energy unless they say so. PET-MAD ran with D3 dispersion. The slab is Mo100, with its lowest 50 atoms held, in a cell of 1.75 nm² by 25 Å, with a dipole correction. Its k-mesh is 2×2 shifted for structures and 3×3 for energies, which are extrapolated from a Gaussian smearing of 0.2 eV. Each energy had a search for lower electronic states. rev-vdW-DF2's also tested for a magnet, and the other methods have spin only where it found one. In a bond or a structure the slab's atoms are marked (s) and the layer's (l), and z is from the slab's highest atom under the layer alone. Atoms count as bonded within 1.22 times the sum of their covalent radii plus 0.1 Å, and hollows of different stacking aren't told apart. Wavenumbers are with the slab held still, so by the reduced mass the stretch of a bond to one of its atoms is too low, by up to about half where that atom is much the lighter. The layer is held still too, so the stretch of a heavy atom's bond to one of its light atoms can be several times too low. The layer's copies are spectators, and whatever the equation names is added to them. Every structure has that same count, which stay whole on the slab but are arranged anew, and its energy is taken against the layer alone, as its own search arranged it, which needn't be the lowest way. What is added can squeeze the spectators into the rest of a small cell, which can cost more than on a wide face at this coverage. Only a metal atom that is added, bare or in a complex, may bond to spectators, and not if one of its ligands is their like. Any other bond to one counts as another species, and so as another step. Whether such a layer would form, or last at a process's temperature, isn't tested here. Each reactant and product is at its lowest found, in a cell of its own with the whole layer. But Mo(CH2CHCH2)Cp(CO)2* was sought by landing the free molecule, so a lower form may lie behind a barrier. A path may pass through such a form, and the values still count from the given one.", "the_layer_alone_in_rev-vdW-DF2": {"copies_by_their_bonds": {"C to 1 Mo; C to 2 Mo (×4)": 2}}, "search": "The learned potential PET-MAD began 18 scans and 40 guesses with the bonds half made, tried tops in 64 further arrangements of the spectators, and refined the lowest. DFT tried 3 of its lowest paths, and a lower one may exist. Moves between sites, of the spectators too, are taken to be faster than the step.", "known_errors": ["Against 15 barriers of small molecules on Ru, Rh, Ir and NiAl, derived from measurements (three are those of functionals that match molecular beams, one of them RPBE), the mean absolute error was 0.41 eV (46% of the mean size) in rev-vdW-DF2, 0.50 (55%) in r²SCAN+rVV10, 0.35 (39%) in optB88-vdW and 0.16 (18%) in RPBE. On average rev-vdW-DF2 put the 7 from the gas 0.56 eV (77%) too low, the 5 splittings on the surface 0.29 eV (31%) too low and the 3 recombinations 0.28 eV (22%) too high. In rev-vdW-DF2, 29 differences between them of over 0.2 eV (0.87 on average) were 58% off, and 86% had the right sign. So rev-vdW-DF2 missed our pass mark (0.2 eV and 25%, with differences under 50% off and 85% right in sign). RPBE met it. Trends between faces are barely tested. No measured case had a halogen, a precursor or a large ligand, or was on Mo or a silicide.", "In all 26 whole reactions that were checked against tabulated enthalpies (of metal halides, carbonyls and RuO₄), all four methods put the way from the gaseous precursor to the film too far uphill, by a mean 1.6 to 1.9 eV a molecule (47% to 57% of the mean size). Their spread doesn't show this error, and how it's shared among the steps is unknown.", "That check is of clean faces. Among spectators only two values were checked, water's binding among O on Ru and CO's barrier to burning among O on Rh (with 0.44 of a layer, against the measured 0.5), and the mean absolute error was 0.18 eV (20% of the mean size) in rev-vdW-DF2, 0.33 (37%) in r²SCAN+rVV10, 0.18 (21%) in optB88-vdW and 0.27 (30%) in RPBE. These are too few for a pass.", "A lower arrangement may exist. A fragment that is no step's reactant has seldom had such a start.", "Of 161 random states and tops on covered faces, a search twice as long from another seed found one lower by over 0.1 eV for 29 (18%), by 1.12 eV at most, and only a higher one for 25. It found one for 1 of the 2 that had none.", "In 14 random cases with no spin in the narrower cells, VASP's r²SCAN+rVV10 gave the saddles' heights over their two ends within 0.008 eV of this program's on average (1.0% of their mean size), and 0.04 eV at worst."], "outcome": "The top is a saddle that was converged on DFT's forces, with a negative curvature along its mode. DFT relaxations from its two sides gave the structures before and after it. Those could stop at 0.05 eV/Å, so either may be a shelf and no true minimum.", "top_above_the_reactants_eV": {"covered": {"rev-vdW-DF2": 0.31, "r²SCAN+rVV10": 0.26, "optB88-vdW": 0.3, "RPBE": 0.31, "range": "0.05 eV, 17% of their mean size (0.05 eV without RPBE)"}, "clean": {"rev-vdW-DF2": 0.38, "r²SCAN+rVV10": 0.42, "optB88-vdW": 0.35, "RPBE": 0.4}}, "top_above_the_free_molecule_eV": {"covered": {"rev-vdW-DF2": -4.82, "r²SCAN+rVV10": -5.45, "optB88-vdW": -4.54, "RPBE": -1.84, "range": "3.61 eV, 87% of their mean size (0.91 eV without RPBE)", "signs": "agree"}, "clean": {"rev-vdW-DF2": -4.79, "r²SCAN+rVV10": -5.32, "optB88-vdW": -4.5, "RPBE": -1.93}}, "rise_of_the_top_from_the_clean_face_eV": {"rev-vdW-DF2": -0.02, "r²SCAN+rVV10": -0.12, "optB88-vdW": -0.03, "RPBE": 0.08, "range": "0.20 eV, of values near zero (0.10 eV without RPBE)", "signs": "differ, but only by RPBE's"}, "entrance": "PET-MAD pressed the molecule through the layer onto the slab and lifted it off in several ways, and DFT relaxed only the highest point of the lowest one or two, with the height of its centre held and springs that keep its bonds from stretching far, which can raise it. A point whose layer then moved by over 0.8 Å is passed over, so the easiest way in may be lower. It lay 4.1 Å from the slab, and at -0.35 eV against the free molecule in rev-vdW-DF2. So no clear barrier over the gas was seen, but the potential may hide one further in.", "rates": {"about": "By transition-state theory, at kT/h over the highest in free energy of the top and the two sides, with no tunnelling, diffusion or count of equivalent paths. Where two fragments meet, a constant is per site, and is to be multiplied by both coverages. The adsorbate's atoms vibrate harmonically on a rigid slab, with imaginary modes and those under 50 cm⁻¹ raised to that, which understates the entropy of what is loosely bound. They leave out the layer's own vibrations and the entropy of its arrangements. The products apart have no energy here, so no rise to them is counted.", "°C": [200, 300, 400], "forward": {"rev-vdW-DF2_zero_point_change_to_the_top_eV": 0.0, "rev-vdW-DF2_prefactor_over_the_top_at_300_°C_per_s": "3.4e+12", "log10_rate_constant_per_s": {"rev-vdW-DF2": [9.3, 9.8, 10.3], "r²SCAN+rVV10": [9.8, 10.3, 10.6], "optB88-vdW": [9.4, 10.0, 10.4], "RPBE": [9.2, 9.8, 10.2], "range": [0.6, 0.5, 0.4], "range_without_RPBE": [0.5, 0.5, 0.3]}}, "from_the_gas": {"about": "Of an ideal gas that is trapped at every collision, and then either leaves or takes this step, on 15 sites a nm². It assumes a free way to where the path begins, which may be a ready hole in the layer, so the real chance may be orders of magnitude lower.", "collisions_per_site_and_s_at_10_Pa": [5000.0, 4600.0, 4200.0], "log10_chance_per_collision_if_the_way_in_is_free": {"rev-vdW-DF2": [0.0, 0.0, 0.0], "r²SCAN+rVV10": [0.0, 0.0, 0.0], "optB88-vdW": [0.0, 0.0, 0.0], "RPBE": [0.0, 0.0, 0.0], "range": [0.0, 0.0, 0.0], "range_without_RPBE": [0.0, 0.0, 0.0]}}}, "in_rev-vdW-DF2": {"apart": {"Mo(CH2CHCH2)Cp(CO)2*": "Mo to 4 Mo; C to 3 Mo (×3); H to 1 Mo; C to 1 Mo; C to 2 Mo; O to 1 Mo; O to 2 Mo"}, "along_the_path": {"before": {"eV_against_the_top_on_the_structures_mesh": -0.33, "parting_Mo1–C22_Å": 2.12, "bonded": "Mo to 4 Mo; C to 2 Mo; C to 1 Mo; C to 3 Mo (×3); H to 1 Mo; O to 2 Mo; O to 1 Mo"}, "top": {"eV_against_the_top_on_the_structures_mesh": 0.0, "parting_Mo1–C22_Å": 2.81, "bonded": "Mo to 4 Mo; C to 2 Mo; C to 1 Mo; C to 3 Mo (×3); H to 1 Mo; O to 2 Mo; O to 1 Mo"}, "after": {"eV_against_the_top_on_the_structures_mesh": -0.18, "parting_Mo1–C22_Å": 3.57, "bonded": "Mo to 4 Mo; C to 2 Mo; C to 1 Mo; C to 3 Mo (×3); H to 1 Mo; O to 2 Mo; O to 1 Mo"}}, "at_the_top": {"bonds_to_the_slab_Å": {"Mo1–Mo(s)": [2.59, 2.9, 3.09, 3.32], "C2–Mo(s)": [2.34, 2.41], "C5–Mo(s)": [2.17], "C7–Mo(s)": [2.3, 2.36, 2.39], "H8–Mo(s)": [2.09], "C20–Mo(s)": [2.1, 2.33, 2.35], "O21–Mo(s)": [2.15, 2.36], "C22–Mo(s)": [1.99, 2.25, 2.67], "O23–Mo(s)": [2.22]}, "own_bonds_Å": {"Mo1–C5": 2.54, "C2–C5": 1.47, "C5–C7": 1.5, "C7–H8": 1.15, "Mo1–C10": 2.43, "Mo1–C12": 2.41, "C10–C12": 1.41, "Mo1–C14": 2.35, "C12–C14": 1.43, "Mo1–C16": 2.33, "C14–C16": 1.43, "Mo1–C18": 2.37, "C10–C18": 1.43, "C16–C18": 1.43, "Mo1–C20": 2.04, "C20–O21": 1.36, "C22–O23": 1.27}, "bader_charge_e": -2.87, "bader_charges_e": {"Mo1": 0.96, "C2": -0.36, "C5": -0.31, "C7": -0.46, "C10": -0.13, "C12": -0.11, "C14": -0.13, "C16": -0.1, "C18": -0.15, "C20": -0.24, "O21": -1.1, "C22": 0.04, "O23": -1.14}, "work_function_eV": {"the_layer_alone": 4.06, "with_it": 3.63}, "wavenumbers_cm-1": "154i 67 76 90 141 150 164 184 225 230 231 253 270 281 310 322 328 335 359 381 397 430 439 483 491 558 575 590 612 658 709 767 804 812 821 829 893 907 915 958 991 995 999 1048 1049 1055 1058 1087 1111 1119 1198 1246 1277 1332 1340 1346 1354 1412 1422 2424 2606 2686 2998 3005 3126 3139 3145 3155 3164", "to_the_nearest_spectators_Å": ["O23–H(l) 2.45", "O21–H(l) 2.48"], "structure_Å": "Mo1 0.00 0.00 2.20; C2 -0.16 -3.20 1.96; H3 -0.52 -4.27 2.08; H4 0.78 -3.02 2.49; C5 -1.23 -2.22 2.23; H6 -1.34 -1.77 3.22; C7 -2.53 -2.64 1.61; H8 -2.76 -3.72 1.91; H9 -3.39 -2.03 2.02; C10 0.23 -0.65 4.53; H11 0.01 -1.66 4.88; C12 1.50 -0.21 4.08; H13 2.40 -0.81 4.02; C14 1.38 1.16 3.70; H15 2.19 1.78 3.31; C16 0.03 1.56 3.93; H17 -0.37 2.56 3.76; C18 -0.69 0.44 4.42; H19 -1.74 0.42 4.71; C20 -0.75 1.70 1.37; O21 -1.11 2.98 1.68; C22 2.65 -0.52 1.41; O23 3.57 0.11 2.03; Mo(s) -0.89 -1.82 0.12; Mo(s) -1.88 0.77 -0.13; Mo(s) 1.85 -1.68 0.01; Mo(s) 0.93 0.90 -0.04; Mo(s) 0.11 -4.34 -0.07; Mo(s) -2.71 -4.29 -0.10; Mo(s) -3.71 -1.70 -0.14; Mo(s) 0.05 3.36 -0.10; Mo(s) -2.66 3.45 -0.04; Mo(s) 3.61 0.90 -0.04; H(l) 5.38 1.68 2.50; H(l) -1.46 5.23 2.66"}}, "doubts": ["Some of these results are doubtful; see the notes after them."], "notes_on_the_results": {"doubts": ["On PET-MAD 6 of 56 starts of Mo(CH2CHCH2)Cp(CO)2* broke up, so it may split where it reaches the slab, as most of those starts put it in a ready hole in the layer. Its state is only the lowest that stayed whole.", "On PET-MAD 19 of 112 starts of Mo(CH2CHCH2)Cp(CO)2* on the clean face broke up, so it may split as it lands. Its state is only the lowest that stayed whole."]}, "run_times": ["a search for a fragment's layers with the learned potential PET-MAD (190 atoms): 2,971 s on 16 vCPUs (AMD EPYC).", "anneals by molecular dynamics, and relaxations with a learned potential, and not DFT (120 atoms): 97 s on one shared H100.", "relaxations with a learned potential, and not DFT (120 atoms): 1 s on one shared H100.", "rev-vdW-DF2 relaxation of a slab in our DFT code, 4 runs (120 atoms): 166 to 228 s each on 16 vCPUs (AMD EPYC).", "rev-vdW-DF2 single point on a slab in our DFT code, with a search for lower electronic states, 2 runs (120 atoms): 59 to 611 s each on 16 vCPUs (AMD EPYC).", "a search for a fragment's poses with the learned potential PET-MAD (123 atoms): 1,533 s on 16 vCPUs (AMD EPYC).", "a search for a step's saddles with the learned potential PET-MAD, 2 runs (123 to 143 atoms): 1,492 to 2,821 s each on 16 vCPUs (AMD EPYC, Intel Xeon).", "a search for a fragment's poses among spectators with the learned potential PET-MAD (143 atoms): 2,875 s on 16 vCPUs (Intel Xeon).", "rev-vdW-DF2 search for a saddle and its ends in our DFT code, with the learned potential PET-MAD choosing the steps (143 atoms): 1,592 s on 16 vCPUs (AMD EPYC).", "r²SCAN+rVV10 single point on a slab in our DFT code, with a search for lower electronic states, 2 runs (120 to 143 atoms): 259 s each on 16 vCPUs (AMD EPYC).", "optB88-vdW single point on a slab in our DFT code, with a search for lower electronic states, 2 runs (120 to 143 atoms): 110 to 176 s each on 16 vCPUs (AMD EPYC, Intel Xeon).", "RPBE single point on a slab in our DFT code, with a search for lower electronic states, 2 runs (120 to 143 atoms): 79 to 120 s each on 16 vCPUs (AMD EPYC).", "a run of our DFT code that needed more memory (143 atoms): 359 s on 16 vCPUs (AMD EPYC).", "rev-vdW-DF2 single point on a slab in our DFT code, with a search for lower electronic states (143 atoms): 608 s on 32 vCPUs (Intel Xeon).", "rev-vdW-DF2 force constants of an adsorbate by finite differences in our DFT code, 4 runs (143 atoms): 1,131 to 3,424 s each on 16 vCPUs (AMD EPYC, Intel Xeon)."]}